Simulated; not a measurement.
{"formula": "TaV5C4", "space_group": "C2/m", "property": "Bader charges", "method": {"name": "r²SCAN, with Bader's analysis of the density", "program": "our DFT code", "known_error": "In our tests on over 100 crystals, our DFT code's and VASP's mean charges of an element differed by 0.01 e in the median, and by about 0.3 e at most, in perchlorates, where our DFT code's match a calculation with all the electrons."}, "notes": ["Sites are numbered by element in the order of the structure's list, and are given only where an element's atoms differ by 0.05 e or more.", "A Bader charge is not an oxidation state: in a salt it's usually smaller, and in an alloy it also counts how the atoms share the space.", "Our own script averages the atoms' charges, and gives any maximum of the density on a bond between two like atoms of a non-metal or metalloid to those atoms.", "Electrons between the atoms, as in an electride, count as an atom's unless the density has a maximum there.", "The values leave out spin–orbit coupling."], "values": {"mean_charges_e": {"Ta": 1.96, "V": 1.11, "C": -1.87}, "charges_of_unlike_sites_e": {"V1": 1.19, "V2": 0.96, "V3": 1.21}, "mean_basin_volumes_Å3": {"Ta": 10.0, "V": 10.8, "C": 11.0}}, "structure": {"cell": {"a": 12.825, "b": 2.959, "c": 5.93, "beta": 106.04}, "sites": [["Ta", "2a", 0, 0, 0], ["V", "2c", 0, 0, 0.5], ["V", "4i", 0.3271, 0, 0.6704], ["V", "4i", 0.3351, 0, 0.1465], ["C", "4i", 0.1743, 0, 0.0959], ["C", "4i", 0.4926, 0, 0.7297]], "relaxed_in": "r²SCAN", "starting_structure": "a calculated one from the Alexandria database"}, "ground_state": {"method": "r²SCAN", "program": "our DFT code", "energy_above_hull_meV_per_atom": 111, "magnetic_order": "none"}, "run_times": {"this_property": ["Our DFT code, r²SCAN single point with Bader charges (10 atoms, 972 k-points): 22 s on 16 vCPUs (AMD EPYC)."]}}